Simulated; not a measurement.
{"formula": "AgSO3F", "space_group": "P2_1", "property": "electric field gradients and quadrupole couplings", "method": {"name": "r²SCAN", "program": "dft", "known_error": "In our tests on 74 crystals, 83 quadrupole couplings of various elements lay typically 10% from the measured ones, and within 25% four times in five, though small ones can be far off."}, "notes": ["The gradients are for atoms at rest. Vzz is the tensor's principal value of largest size. A coupling is the size of eQVzz/h, for the isotope's tabulated quadrupole moment Q (Stone, IAEA, INDC(NDS)-0833, 2021). A site's number counts its element's sites in the structure's order.", "The remaining notes are on the crystal's structure and ground state.", "r²SCAN puts Cu's and Ag's filled d levels too high, so such a compound's gap is typically 0.8 to 1.5 eV too narrow, and can close."], "caution": "Some of these results are doubtful; see the notes after them.", "values": {"sites": {"Ag1": {"Vzz_1e21_V_per_m2": 4.84, "asymmetry": 0.92}, "Ag2": {"Vzz_1e21_V_per_m2": -3.27, "asymmetry": 0.25}, "S1": {"Vzz_1e21_V_per_m2": 9.52, "asymmetry": 0.09, "isotope": "33S", "quadrupole_coupling_size_MHz": 16.0, "highest_NQR_line_MHz": 8.0}, "S2": {"Vzz_1e21_V_per_m2": 8.94, "asymmetry": 0.03, "isotope": "33S", "quadrupole_coupling_size_MHz": 15.0, "highest_NQR_line_MHz": 7.5}, "O1": {"Vzz_1e21_V_per_m2": 13.4, "asymmetry": 0.36, "Vzz_axis": "towards a neighbouring S", "isotope": "17O", "quadrupole_coupling_size_MHz": 8.3, "highest_NQR_line_MHz": 2.43}, "O2": {"Vzz_1e21_V_per_m2": 13.2, "asymmetry": 0.25, "Vzz_axis": "towards a neighbouring S", "isotope": "17O", "quadrupole_coupling_size_MHz": 8.17, "highest_NQR_line_MHz": 2.42}, "O3": {"Vzz_1e21_V_per_m2": 13.2, "asymmetry": 0.26, "Vzz_axis": "towards a neighbouring S", "isotope": "17O", "quadrupole_coupling_size_MHz": 8.15, "highest_NQR_line_MHz": 2.41}, "O4": {"Vzz_1e21_V_per_m2": 13.4, "asymmetry": 0.3, "Vzz_axis": "towards a neighbouring S", "isotope": "17O", "quadrupole_coupling_size_MHz": 8.27, "highest_NQR_line_MHz": 2.44}, "O5": {"Vzz_1e21_V_per_m2": 13.1, "asymmetry": 0.14, "Vzz_axis": "along a (towards a neighbouring S)", "isotope": "17O", "quadrupole_coupling_size_MHz": 8.11, "highest_NQR_line_MHz": 2.42}, "O6": {"Vzz_1e21_V_per_m2": 13.3, "asymmetry": 0.39, "Vzz_axis": "towards a neighbouring S", "isotope": "17O", "quadrupole_coupling_size_MHz": 8.26, "highest_NQR_line_MHz": 2.41}, "F1": {"Vzz_1e21_V_per_m2": 24.2, "asymmetry": 0.03}, "F2": {"Vzz_1e21_V_per_m2": 24.1, "asymmetry": 0.03}}}, "structure": {"cell": {"a": 5.402, "b": 8.205, "c": 7.57, "beta": 94.94}, "sites": [["Ag", "2a", 0.2074, 0, 0.1942], ["Ag", "2a", 0.2076, 0.5253, 0.2227], ["S", "2a", 0.2742, 0.2844, 0.6511], ["S", "2a", 0.3231, 0.7619, 0.8228], ["O", "2a", 0.0593, 0.2676, 0.7523], ["O", "2a", 0.2156, 0.6151, 0.8896], ["O", "2a", 0.2201, 0.9144, 0.8791], ["O", "2a", 0.2632, 0.4164, 0.5261], ["O", "2a", 0.4067, 0.2599, 0.1705], ["O", "2a", 0.488, 0.7646, 0.2457], ["F", "2a", 0.2396, 0.7582, 0.6177], ["F", "2a", 0.2587, 0.1233, 0.5315]], "relaxed_in": "r²SCAN", "starting_structure": "a calculated one from the Materials Project"}, "ground_state": {"method": "r²SCAN", "program": "dft", "energy_above_hull_meV_per_atom": 0, "magnetic_order": "none"}, "notes_on_the_results": {"notes": ["By Löwdin's projections, O1's p orbital along the axis of Vzz holds 1.45 electrons, and the two across it 1.77 each on average; O4's p orbital along the axis of Vzz holds 1.46 electrons, and the two across it 1.76 each on average; O6's p orbital along the axis of Vzz holds 1.46 electrons, and the two across it 1.77 each on average. These counts move charge from anions to cations, so they compare only between sites with like neighbours, and to about 0.03 electron. In our tests such counts followed large changes of a gradient, but not always those of about 10%.", "Where the asymmetry is near 1, Vzz's sign and axis say little."]}, "run_times": {"this_property": ["r²SCAN single point with electric field gradients (24 atoms, 120 k-points): 18 s on 16 vCPUs (AMD EPYC).", "r²SCAN single point (24 atoms, 120 k-points): 24 s on 16 vCPUs (AMD EPYC).", "Together these used 11 vCPU-minutes."]}}